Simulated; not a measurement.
{"formula": "Rb5BiO4F2", "space_group": "Amm2", "property": "spin–orbit splittings at the band edges", "method": {"name": "r²SCAN with spin–orbit coupling", "program": "dft", "known_error": "In our tests on 11 semiconductors with no atom heavier than tellurium, r²SCAN's split-off energies were typically 5% under the measured ones (in Carrier and Wei, arXiv:cond-mat/0403409), while its gaps are usually too narrow, and its spin splittings have had only one test against measurement (Sakano et al., arXiv:1205.3005)."}, "notes": ["The bands, and so the gap, were made self-consistent with spin–orbit coupling, with no atom moved.", "The remaining notes are on the crystal's structure and ground state.", "The gap in r²SCAN+rVV10 is typically 20 to 30% too narrow, by our tests."], "values": {"r²SCAN_gap_without_the_coupling_eV": 2.56, "r²SCAN_gap_with_the_coupling_eV": 2.59, "valence_top_at": "Γ", "conduction_bottom_at": "Γ", "valence_spin_splitting_meV": 0, "valence_spin_splitting_coefficient_α_eV_Å": "under 0.05", "conduction_spin_splitting_meV": 0, "conduction_spin_splitting_coefficient_α_eV_Å": "under 0.05"}, "structure": {"cell": {"a": 8.152, "b": 10.212, "c": 6.613}, "sites": [["Rb", "2a", 0, 0, 0], ["Rb", "8f", 0.2558, 0.1839, 0.4906], ["Bi", "2b", 0.5, 0, -0.0059], ["O", "4c", 0.3011, 0, 0.1715], ["O", "4e", 0.5, 0.1564, 0.8106], ["F", "4d", 0, 0.2149, 0.7539]], "relaxed_in": "r²SCAN+rVV10", "starting_structure": "a calculated one from the Alexandria database"}, "ground_state": {"method": "r²SCAN+rVV10", "program": "dft", "energy_above_hull_meV_per_atom": 48, "magnetic_order": "none"}, "notes_on_the_results": {"notes": ["Without the coupling, neither edge is a threefold level that lies clear of the other bands, so no split-off energy is given.", "Spins at the valence edge: the band's two branches lie within 1 meV of each other. Near Γ they have no splitting that is linear in k, or one with a coefficient under 0.05 eV Å. The fit gives about 0.047, which is too small to be resolved here.", "Spins at the conduction edge: the band's two branches lie within 1 meV of each other. Near Γ they have no splitting that is linear in k, or one with a coefficient under 0.05 eV Å. The fit gives about 0.005, which is too small to be resolved here."]}, "run_times": {"this_property": ["r²SCAN single point, 2 runs (12 atoms): 11 s (45 k-points) and 39 s (144 k-points) on 4 vCPUs (Intel Xeon).", "r²SCAN single point with band energies, 2 runs (12 atoms, 45 k-points): 10 s (bands at 4 k-points) and 45 s (bands at 53 k-points) on 4 vCPUs (Intel Xeon).", "r²SCAN+SOC single point with band energies (12 atoms, 45 k-points, with a search for the band edges over many further k-points): 39 s on 16 vCPUs (Intel Xeon).", "Together these used 17 vCPU-minutes."]}}